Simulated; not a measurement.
{"material": "amorphous Si₅₂H₄₈ at 2.115 g/cm³", "nominal_atomic_percent": {"H": 48.0, "Si": 52.0}, "how_its_cells_were_made": "Learned potentials (NEPs) cooled 6 melts of about 150 atoms (starting temperature 1600 to 2000 K) at 4.3 to 67 K/ps, at the stated density. Of several coolings of each, the amorphous one of lowest energy was annealed by the learned potential PET-MAD. The amorphous ones were 6 from NEP89. VASP, in r²SCAN+rVV10 without spin, then relaxed each glass's atoms at 0 K. Springs hindered gas molecules from forming while it was hot. The density is an input. So fast a quench leaves far more dangling bonds than a real film has, and the composition may really crystallise or unmix.", "cell": "Number 1 of 6. One cell's values scatter about the glass's.", "atoms_in_the_cell": {"H": 72, "Si": 78}, "structure": {"method": "A learned potential's quench, last relaxed in r²SCAN+rVV10 by our DFT code.", "cubic_cell_side_angstrom": 12.112, "positions_angstrom": {"H": [[2.74, 11.49, 0.82], [5.55, 9.28, 4.96], [7.79, 5.32, 2.91], [8.17, 2.46, 8.64], [7.43, 3.99, 4.82], [2.09, 9.52, 0.54], [12.05, 8.54, 0.87], [11.93, 1.04, 2.26], [7.38, 0.79, 7.07], [10.56, 10.84, 11.79], [11.95, 0.44, 7.79], [11.05, 6.84, 0.88], [6.72, 9.48, 2.74], [5.07, 9.46, 0.3], [5.06, 3.26, 3.7], [10.19, 5.81, 10.27], [7.81, 8.63, 4.73], [4.06, 2.68, 1.15], [2.65, 3.38, 2.59], [7.31, 0.4, 4.73], [6.6, 2.47, 10.75], [8.67, 0.21, 2.76], [10.6, 7.96, 11.06], [8.28, 2.11, 10.53], [4.76, 7.61, 10.56], [2.62, 11.04, 2.44], [9.46, 3.93, 3.61], [7.27, 7.39, 2.25], [1.43, 6.6, 0.71], [11.55, 4.11, 2.79], [5.73, 4.53, 6.52], [6.63, 12.05, 2.32], [9.31, 6.31, 2.44], [5.77, 7.6, 5.58], [8.65, 10.1, 11.23], [4.47, 0.77, 2.11], [6.81, 7.1, 0.11], [8.28, 2.05, 4.29], [6.93, 6.79, 9.15], [0.89, 4.21, 11.81], [0.35, 10.03, 11.14], [8.37, 8.16, 10.79], [3.12, 10.83, 10.97], [9.33, 7.54, 8.93], [6.92, 7.99, 7.18], [11.87, 0.18, 10.53], [0.14, 10.99, 1.37], [0.64, 2.33, 6.56], [2.85, 6.61, 4.69], [7.61, 3.14, 0.32], [10.35, 5.27, 4.92], [2.13, 1.08, 2.69], [5.04, 5.42, 7.98], [6.49, 4.4, 8.89], [6.67, 8.96, 10.69], [8.25, 0.63, 0.33], [0.97, 3.0, 1.58], [5.59, 11.38, 3.86], [6.71, 0.46, 10.5], [7.92, 9.14, 9.11], [5.8, 1.09, 4.17], [6.45, 11.1, 5.91], [8.28, 10.95, 1.29], [7.17, 9.02, 0.67], [3.49, 7.71, 0.52], [10.21, 0.1, 1.62], [6.27, 5.83, 10.82], [9.42, 4.3, 1.64], [0.49, 2.4, 3.96], [9.78, 1.95, 2.38], [11.19, 6.46, 3.29], [11.33, 5.01, 0.4]], "Si": [[3.67, 5.95, 8.11], [3.36, 4.68, 2.57], [1.68, 8.26, 3.49], [5.12, 5.07, 11.33], [0.5, 1.68, 1.11], [7.54, 5.43, 9.06], [3.17, 5.69, 10.36], [3.27, 9.79, 2.89], [8.94, 5.23, 10.85], [8.23, 7.15, 11.84], [3.56, 11.45, 6.26], [9.36, 6.24, 5.47], [1.44, 10.62, 6.35], [3.56, 2.3, 11.93], [4.43, 8.57, 1.3], [9.56, 11.7, 9.53], [1.99, 8.42, 5.82], [0.13, 11.39, 4.61], [3.75, 8.09, 7.26], [0.3, 7.13, 6.63], [9.1, 5.13, 7.45], [0.92, 8.94, 11.96], [8.74, 2.76, 3.08], [2.64, 2.59, 7.45], [1.72, 7.42, 10.42], [2.19, 0.49, 0.05], [1.17, 10.64, 8.62], [0.07, 5.37, 3.25], [5.06, 2.21, 4.75], [10.16, 11.87, 5.45], [10.12, 4.15, 0.35], [5.86, 8.94, 7.64], [6.63, 11.58, 7.3], [5.41, 4.86, 1.5], [2.69, 9.0, 9.07], [5.45, 8.72, 9.88], [6.03, 3.08, 6.64], [6.89, 2.99, 1.62], [1.2, 0.25, 10.13], [7.93, 9.57, 3.59], [10.78, 10.95, 1.13], [11.09, 10.07, 8.92], [5.23, 2.92, 10.47], [5.62, 6.54, 4.58], [4.61, 12.03, 8.25], [4.72, 10.43, 4.56], [10.63, 1.09, 8.14], [9.75, 7.27, 1.41], [8.23, 2.94, 7.23], [11.68, 3.36, 6.44], [9.91, 1.94, 6.12], [5.84, 7.02, 2.34], [11.71, 9.21, 3.84], [2.56, 4.66, 6.56], [0.57, 5.14, 5.48], [9.92, 9.27, 2.42], [10.9, 2.16, 11.79], [5.99, 11.81, 11.56], [10.61, 7.94, 9.58], [1.34, 1.18, 3.95], [11.25, 2.75, 9.6], [0.18, 6.59, 8.86], [9.02, 1.04, 11.25], [9.96, 10.05, 6.89], [4.38, 10.78, 10.19], [4.71, 2.26, 8.35], [3.69, 5.37, 4.72], [11.16, 4.61, 8.36], [3.01, 1.42, 5.5], [1.8, 6.32, 2.12], [10.61, 8.2, 5.68], [2.07, 3.8, 11.0], [7.55, 5.39, 4.36], [1.36, 2.4, 9.33], [5.82, 0.87, 1.5], [8.35, 11.73, 4.07], [8.2, 10.34, 8.3], [7.6, 10.31, 0.14]]}}, "density": {"method": "It's an input.", "g_per_cm3": 2.12}, "pressure": {"method": "The static pressure at that density, in r²SCAN+rVV10 by our DFT code.", "known_error": "It was within 1.5 GPa of VASP's in 19 films. It depends on the quench, and isn't a prediction of a deposited film's stress.", "gpa": 9.5}, "thermal_conductivity": {"method": "Calculated by the harmonic theory of Allen and Feldman, in r²SCAN+rVV10 without spin, by our plane-wave PAW DFT code. That relaxed the cell's atoms again at its volume, to 0.003 eV/Å, and found its force constants by perturbation theory, at 500 eV and the k-point (¼, ¼, ¼). They were interpolated to 4×4×4 wavevectors, with the long-ranged forces of the Born charges. A mode's diffusivity sums its couplings to the others by the heat flux, and we gave that sum's delta function a Gaussian's standard deviation of 1.2 meV, which is four spacings of the lower half of the modes. The modes have Bose–Einstein statistics, and the structure is frozen at every temperature. Anharmonicity, the long free paths of sound waves, any electrons' heat and a film's interfaces are left out.", "known_error": "It failed its check, and can read far too low. For 17 films of silicon nitride, silicon and carbon at room temperature, it gave a median 0.7 of the measured value, and 0.4 to 1.0 for eight in ten. It told them apart no better than one constant does. Hydrogenated silicon came out at a third of the measured value, and a bulk diamond-like carbon at under a tenth. Three carbon films read 0.8 to 1.5 at room temperature, and 0.4 to 0.9 at 100 K.", "at_300_k_w_per_m_k": 0.583, "along_x_y_and_z_at_300_k_w_per_m_k": [0.578, 0.63, 0.539], "by_temperature_w_per_m_k": {"100 K": 0.349, "150 K": 0.439, "200 K": 0.503, "250 K": 0.549, "300 K": 0.583, "400 K": 0.625, "500 K": 0.649, "600 K": 0.664}}, "dielectric_response": {"method": "Perturbation theory in r²SCAN+rVV10 by our DFT code, on a shifted 2×2×2 mesh, with the ions' part from the harmonic modes at Γ. One soft mode can dominate that part in a cell.", "known_error": "These weren't checked against measurements, and defect levels in a quenched cell's gap can inflate them. In 16 cells the electronic constant was a median 7% above that of a method in VASP, and the static one 11%.", "electronic_dielectric_constant": 10.8, "static_dielectric_constant": 13.1, "mean_born_charges_e": {"H": -0.59, "Si": 0.55}}, "run_times": ["r²SCAN+rVV10 relaxation, perturbation theory with a field and Allen–Feldman sums in our DFT code (150 atoms): 1,921 s on 16 vCPUs (AMD EPYC)."]}